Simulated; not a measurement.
{"formula": "MnPt6Cu", "space_group": "Fm-3m", "property": "Bader charges", "method": {"name": "r²SCAN, with Bader's analysis of the density", "program": "our DFT code", "known_error": "In our tests on over 100 crystals, our DFT code's and VASP's mean charges of an element differed by 0.01 e in the median, and by about 0.3 e at most, in perchlorates, where our DFT code's match a calculation with all the electrons."}, "notes": ["A Bader charge is not an oxidation state: in a salt it's usually smaller, and in an alloy it also counts how the atoms share the space.", "Our own script averages the atoms' charges, and gives any maximum of the density on a bond between two like atoms of a non-metal or metalloid to those atoms.", "Electrons between the atoms, as in an electride, count as an atom's unless the density has a maximum there.", "The values leave out spin–orbit coupling.", "The remaining notes are on the crystal's structure and ground state.", "A non-collinear magnetic order, of which none was calculated, may be lower.", "r²SCAN can give a metal moments that are too large, or that the real one lacks, and can choose the wrong order."], "caution": "The crystal's structure or ground state is in some doubt; see the notes after the results.", "values": {"mean_charges_e": {"Mn": 1.13, "Pt": -0.27, "Cu": 0.51}, "mean_basin_volumes_Å3": {"Mn": 9.4, "Pt": 16.4, "Cu": 10.0}}, "structure": {"cell": {"a": 7.778}, "sites": [["Mn", "4a", 0, 0, 0], ["Pt", "24d", 0, 0.25, 0.25], ["Cu", "4b", 0.5, 0.5, 0.5]], "relaxed_in": "r²SCAN", "starting_structure": "a calculated one from the Materials Project"}, "ground_state": {"method": "r²SCAN", "program": "our DFT code", "energy_above_hull_meV_per_atom": 15, "magnetic_order": "antiferromagnetic"}, "notes_on_the_results": {"notes": ["The remaining notes are on the crystal's structure and ground state.", "Another structure of this formula, one from Alexandria in space group P4/mmm, lies 14 meV per atom below the crystal."]}, "run_times": {"this_property": ["Our DFT code, r²SCAN single point with Bader charges (16 atoms, 392 k-points, spin-polarised): 60 s on 16 vCPUs (AMD EPYC)."]}}